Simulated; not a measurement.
{"reaction": "InMe(OMe)2 → InMe(OMe) + OMe", "what": "Loss of OMe from dimethoxo(methyl)indium as a radical, in the gas", "ligands": {"Me": "methyl", "OMe": "methoxo"}, "about": "Each species is calculated as one uncharged molecule in vacuum, in its lowest form found, whatever its form in a real solid, liquid or vapour. Molecules are chosen to fill series, and some have never been made.", "series": ["Loss of OMe from MMe(OMe)2 as a radical, in the gas", "Loss of X from InMeX2 as a radical, in the gas", "Loss of OMe from In(OMe)ₙMe₃₋ₙ as a radical, in the gas"], "method": {"program": "The DFT code, in Gaussian basis sets, with all electrons and scalar relativity (X2C).", "structures": "Shapes, conformers and spins were searched with the learned potential OrbMol-v2. The lowest few of each spin were then relaxed in PBE0-D3(BJ), which also gave the harmonic vibrations. That used x2c-TZVPPall on C and H, and the energies' basis on other atoms.", "energies": "Single points on those structures, each with a search for lower electronic states, in x2c-TZVPPall (quadruple zeta from K on) with added diffuse functions, and with no counterpoise correction. Open shells are unrestricted, and so is a singlet where that lowers it. Each species has the spin that is lowest in ωB97M-V, which is the main method. ωB97M(2) is a double hybrid.", "CCSD(T)": "On restricted Hartree–Fock orbitals, in x2c-TZVPPall, plus MP2's change on going to x2c-QZVPPall with added diffuse functions. Hf to Hg instead have cc-pwCVTZ-PP and cc-pwCVQZ-PP, with core potentials. The valence is correlated, with any shells just under it, and the rest is frozen. It isn't extrapolated to a complete basis.", "thermal_terms": "An ideal gas at 1 bar, of rigid rotors with PBE0-D3(BJ)'s unscaled harmonic vibrations. The entropy of modes under about 100 cm⁻¹ is damped by Grimme's formula. Only one conformer counts, so entropies and free energies of floppy molecules are rough. All the methods share these terms, and the spin–orbit shift.", "charges_and_bond_orders": "Intrinsic charges and spin populations come from the DFT code's own form of intrinsic atomic orbitals, and bond orders are Wiberg–Mayer indices in similar orbitals.", "spin_orbit_coupling": "Its shift is that of self-consistent two-component PBE0, in a triple-zeta basis with spin–orbit core potentials on heavy atoms. A light degenerate radical has its first-order lowering instead, and a free F, Cl or Br atom has its hydride's shift plus that lowering (an atom's from the DFT code's built-in PBE atom)."}, "check_against_measurements": "This reaction counts as unchecked, as the check had too few cases like it. On 36 measured main-group bond enthalpies (nearly all to H, halogens or alkyls, and none of them to Ga or In), ωB97M-V is off by a mean of 10 kJ/mol (3.1%), and passes the marks that were set beforehand.", "check_of_the_search": "Of 139 random reactions that were searched again, with 2.5 times the effort and other random starts, 0 of 263 species and 2 of 32 saddles came out over 4 kJ/mol lower. The largest fall in a barrier was 41 kJ/mol (13%). The reaction enthalpies moved by a mean of 0.1 kJ/mol (0.04%). That leaves out 1 whose repeat hadn't ended.", "products_less_reactants": {"enthalpy_at_298_K_kJ_per_mol": {"ωB97M-V": 298.9, "PBE0-D3(BJ)": 279.0, "r²SCAN-D4": 272.5, "ωB97M(2)": 306.0, "CCSD(T)": 308.2}, "agreement": "The 5 values agree on its sign. They span 36 kJ/mol, or 12% of ωB97M-V's.", "its_parts_kJ_per_mol": {"ωB97M-V electronic energy": 314.3, "spin–orbit shift": -0.8, "PBE0-D3(BJ) zero-point energy": -16.2, "heating to 298 K": 1.6}, "PBE0-D3(BJ)_entropy_at_298_K_J_per_mol_K": 167, "ωB97M-V_Gibbs_energy_at_1_bar_kJ_per_mol": {"298 K": 249, "500 K": 214, "700 K": 179}, "D3(BJ)_dispersion's_part_of_PBE0's_value_kJ_per_mol": 7.0}, "the_broken_bond_in_PBE0-D3(BJ)": {"ligand": "OMe", "distances_Å": {"In–O": 1.989}, "bond_order": 0.75, "relaxed_force_constant_N_per_m": 277, "ligand's_intrinsic_charge_e": -0.5, "ligand's_Bader_charge_e": -0.66, "electronic_energy_to_part_the_unrelaxed_fragments_kJ_per_mol": 306, "their_relaxation_afterwards_kJ_per_mol": {"the rest": -8, "the ligand": -5}}, "ceilings_on_the_rate": {"method": "A rough ceiling, as no path was searched: the equilibrium constant, times the rate at which the two products would rejoin if every collision of hard spheres 5 Å across did so, and at most kT/h. A barrier to rejoining, a change of spin or the need to line up makes the real rate lower, perhaps by powers of ten. It's the forward rate alone, in the high-pressure limit, so a small molecule at a reactor's pressure can be far slower, and a surface far faster. The rates aren't checked against measurements, and an error of 10 kJ/mol changes one 8-fold at 300 °C. The methods share their entropies, whose error can be tenfold too, and isn't in the spread.", "200 °C": {"log10_of_the_rate_per_s": {"ωB97M-V": -14.2, "PBE0-D3(BJ)": -12.1, "r²SCAN-D4": -11.3, "ωB97M(2)": -15.0, "CCSD(T)": -15.3}, "spread_across_methods_in_powers_of_ten": 3.9, "in_ωB97M-V": {"set_by": "the products' parting", "ΔH_kJ_per_mol": 298, "log10_of_the_prefactor_of_exp(−ΔH/RT)_per_s": 18.6}}, "300 °C": {"log10_of_the_rate_per_s": {"ωB97M-V": -8.5, "PBE0-D3(BJ)": -6.7, "r²SCAN-D4": -6.1, "ωB97M(2)": -9.1, "CCSD(T)": -9.3}, "spread_across_methods_in_powers_of_ten": 3.3, "in_ωB97M-V": {"set_by": "the products' parting", "ΔH_kJ_per_mol": 297, "log10_of_the_prefactor_of_exp(−ΔH/RT)_per_s": 18.6}}, "400 °C": {"log10_of_the_rate_per_s": {"ωB97M-V": -4.4, "PBE0-D3(BJ)": -2.9, "r²SCAN-D4": -2.4, "ωB97M(2)": -5.0, "CCSD(T)": -5.1}, "spread_across_methods_in_powers_of_ten": 2.8, "in_ωB97M-V": {"set_by": "the products' parting", "ΔH_kJ_per_mol": 296, "log10_of_the_prefactor_of_exp(−ΔH/RT)_per_s": 18.6}}}, "species": [{"species": "InMe(OMe)2", "name": "dimethoxo(methyl)indium", "formula": "C3H9InO2", "spin": "singlet", "starts_relaxed": {"by the learned potential": 32, "by DFT, until clearly higher": 2}, "in_PBE0-D3(BJ)": {"bonds_to_the_centre": [{"ligand": "Me", "count": 1, "distances_Å": {"In–C": 2.123}, "bond_order": 0.91, "relaxed_force_constant_N_per_m": 208, "ligand's_intrinsic_charge_e": -0.25}, {"ligand": "OMe", "count": 2, "distances_Å": {"In–O": 1.989}, "bond_order": 0.75, "relaxed_force_constant_N_per_m": 277, "ligand's_intrinsic_charge_e": -0.5}], "angles_degrees": {"C–In–O": [123], "O–In–O": [115]}, "centre's_charge_e": {"intrinsic": 1.24, "Bader": 1.6}, "dipole_moment_D": 1.02, "highest_filled_level_eV": -7.17, "orbital_gap_eV": 6.05, "zero_point_energy_kJ_per_mol": 309.1, "entropy_at_298_K_J_per_mol_K": 441, "strongest_harmonic_infrared_bands_[cm⁻¹,km/mol]": [[514, 111], [1136, 358], [2988, 211], [3040, 101], [3057, 104]], "atoms_Å": "In 0.000 0.000 0.000; C -0.439 -1.708 -1.182; H -1.323 -1.516 -1.786; H 0.410 -1.928 -1.828; H -0.616 -2.561 -0.529; C -0.929 2.788 0.756; O -1.150 1.622 0.011; H -0.997 2.618 1.838; H 0.049 3.245 0.555; H -1.695 3.524 0.491; C 1.959 1.188 1.990; O 1.596 0.104 1.181; H 1.172 1.476 2.698; H 2.841 0.908 2.576; H 2.222 2.080 1.408"}}, {"species": "InMe(OMe)", "name": "methoxo(methyl)indium", "formula": "C2H6InO", "spin": "doublet", "⟨S²⟩_in_ωB97M-V": 0.757, "starts_relaxed": {"by the learned potential": 24, "by DFT, until clearly higher": 1}, "in_PBE0-D3(BJ)": {"bonds_to_the_centre": [{"ligand": "Me", "count": 1, "distances_Å": {"In–C": 2.205}, "bond_order": 0.88, "relaxed_force_constant_N_per_m": 133, "ligand's_intrinsic_charge_e": -0.24}, {"ligand": "OMe", "count": 1, "distances_Å": {"In–O": 2.009}, "bond_order": 0.82, "relaxed_force_constant_N_per_m": 251, "ligand's_intrinsic_charge_e": -0.49}], "angles_degrees": {"C–In–O": [109]}, "centre's_charge_e": {"intrinsic": 0.73, "Bader": 0.95}, "centre's_intrinsic_spin_population": 0.63, "dipole_moment_D": 1.69, "highest_filled_level_eV": -5.59, "orbital_gap_eV": 2.72, "zero_point_energy_kJ_per_mol": 197.4, "entropy_at_298_K_J_per_mol_K": 374, "strongest_harmonic_infrared_bands_[cm⁻¹,km/mol]": [[480, 76], [1132, 221], [2974, 175], [3028, 51], [3039, 49]], "atoms_Å": "In 0.000 0.000 0.000; C -1.146 1.044 -1.567; H -2.153 1.238 -1.202; H -0.648 1.981 -1.811; H -1.161 0.371 -2.423; C 1.305 -2.807 -0.048; O 0.575 -1.801 -0.680; H 0.700 -3.717 0.054; H 1.651 -2.533 0.958; H 2.192 -3.065 -0.638"}}, {"species": "OMe", "name": "methoxyl radical", "formula": "CH3O", "smiles": "C[O]", "spin": "doublet", "⟨S²⟩_in_ωB97M-V": 0.754}], "run_times": ["search over shapes, conformers and spins, with the learned potential OrbMol-v2, 3 runs (5 to 15 atoms): 16 to 100 s each on 4 vCPUs (AMD EPYC).", "PBE0-D3(BJ) relaxations and vibrations, in the DFT code (15 atoms): 221 s on 8 vCPUs (AMD EPYC).", "single points in four functionals, with PBE0's charges and bond orders, in the DFT code (15 atoms): 100 s on 8 vCPUs (AMD EPYC).", "PBE0-D3(BJ) relaxations and vibrations, in the DFT code, 2 runs (5 to 10 atoms): 26 to 154 s each on 4 vCPUs (AMD EPYC).", "single points in four functionals, with PBE0's charges and bond orders, in the DFT code, 2 runs (5 to 10 atoms): 17 to 65 s each on 4 vCPUs (AMD EPYC).", "PBE0 single points without and with spin–orbit coupling, in the DFT code, 3 runs (5 to 15 atoms): 7 to 25 s each on 4 vCPUs (AMD EPYC).", "CCSD(T) in a triple-zeta basis, and MP2 in a quadruple-zeta one, in the DFT code, 2 runs (10 to 15 atoms): 119 to 129 s each on 16 vCPUs (AMD EPYC).", "CCSD(T) in a triple-zeta basis, and MP2 in a quadruple-zeta one, in the DFT code (5 atoms): 16 s on 4 vCPUs (AMD EPYC).", "PBE0-D3(BJ) single points of the two unrelaxed fragments, in the DFT code (10 atoms): 11 s on 4 vCPUs (AMD EPYC)."]}